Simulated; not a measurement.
{"formula": "PtAu", "space_group": "R-3m", "property": "orbital make-up of the electronic states", "method": {"name": "r²SCAN, with Löwdin's projections of the states", "program": "our DFT code", "known_error": "In our tests on 61 crystals, our DFT code and VASP agreed within 0.05 eV on a centre and 1 point on a share nine times in ten, but another choice of orbitals often changes a share by 10 to 60% of itself, and typically moves a centre by 0.1 eV, or by 0.3 for an early metal's d and 0.7 for a metal's p."}, "notes": ["Our DFT code projects the states on free atoms' orbitals, made orthogonal by Löwdin's method, and our own script averages over energy, so counts and shares are approximate.", "A shell's centre is the mean energy of the middle 80% of its filled states, over all its element's atoms, and its marks are the means around their 10% and 90% points. Its count includes its share of the bonds, so a formally empty shell has one too.", "Energies are from the Fermi level, and states are counted down to −12 eV. A shell may have gaps between its marks, so its centre is a mean and needn't be a level. Weight in a distant band can pull a mark far out, and the centre too.", "Densities of states are of both spins, and are converged to about 5%, except beside narrow peaks and in dips. Those at the Fermi level are averaged over about 0.1 eV, so beside a steep edge they take in its tail.", "The rest of the states lies in shells that aren't named, such as most elements' outer s, or in no orbital, as between the atoms. Most metals' empty p shells aren't projected on, so their neighbours' counts and shares take in part of that weight.", "These states are calculated without spin–orbit coupling, which would split Au 5d and Pt 5d."], "values": {"filled_shells": {"Pt 5d": {"electrons_per_atom": 9.0, "centre_eV": -2.91, "lower_mark_eV": -5.6, "upper_mark_eV": -0.5}, "Au 5d": {"electrons_per_atom": 9.7, "centre_eV": -4.24, "lower_mark_eV": -6.4, "upper_mark_eV": -1.8}}, "states_at_the_fermi_level_per_eV_per_atom": 0.82, "mean_states_per_eV_per_atom_in_ranges_from_the_fermi_level": {"−1.5 to 0 eV": 1.13, "−0.3 to 0 eV": 1.2, "0 to 0.3 eV": 0.56, "0 to 1.5 eV": 0.36}, "shares_at_the_fermi_level_percent": {"Pt 5d": 80, "Au 5d": 9, "the rest": 11}, "states_at_the_fermi_level_per_eV_per_atom_of_its_element": {"Pt 5d": 1.31, "Au 5d": 0.15}}, "structure": {"cell": {"a": 2.828, "c": 28.274}, "sites": [["Pt", "6c", 0, 0, 0.1264], ["Au", "6c", 0, 0, 0.3764]], "relaxed_in": "r²SCAN", "starting_structure": "a calculated one from the Alexandria database"}, "ground_state": {"method": "r²SCAN", "program": "our DFT code", "energy_above_hull_meV_per_atom": 30, "magnetic_order": "none"}, "notes_on_the_results": {"notes": ["Within 1.5 eV of the Fermi level the density of states, per eV and atom and averaged over about 0.1 eV, is highest (1.29) at −0.25 eV. Within 1.5 eV of the Fermi level it is lowest (0.28) at +1.45 eV.", "The remaining notes are on the crystal's structure and ground state.", "Another structure of this formula, one from the Materials Project in space group R-3m too but with its atoms arranged differently, lies 6 meV per atom below the crystal."]}, "run_times": {"this_property": ["Our DFT code, r²SCAN single point with density of states (4 atoms, 14×14×14 k-mesh, 27×27×27 k-mesh for the density of states): 20 s on 16 vCPUs (AMD EPYC)."]}}